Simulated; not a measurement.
{"formula": "Ga8As7P", "space_group": "F-43m", "property": "point defect", "of": {"defect": "Mn on Ga's site", "site": ["Ga", "16e", 0.1251, 0.1251, 0.1251]}, "method": {"name": "r²SCAN supercell at one k-point, searched from several starting structures in PBEsol, corrected for its size, and set against HSE06's band edges", "program": "VASP 6.6.1, with our DFT code for the band edges and the permittivity, and pydefect 0.10.1 for the correction", "known_error": "Twenty-nine levels of Ti to Cu, nearly all in tetrahedral semiconductors, were 0.2 eV from measured ones on average, but both in gaps of over 3.5 eV were 0.8 too high; formation energies were 0.5 eV off for Schottky and Frenkel pairs, nearly all in halides, and a like calculation of neutral oxygen vacancies was 0.8 eV off."}, "notes": ["Where Mn has a partly filled d or f shell, its levels are less sure, since r²SCAN misplaces such a shell.", "Only the nearest neighbours are listed, so longer bonds may be left out.", "The remaining notes are on the crystal's structure and ground state.", "The gap in r²SCAN is typically 20 to 30% too narrow, by our tests."], "caution": "Some of these results are doubtful; see the notes after them.", "values": {"host_band_gap_eV": 1.49, "stable_charges": [0, -1], "further_charges_may_be_stable": true, "transition_levels": [{"charges": "0/-1", "above_valence_band_eV": 0.27, "below_conduction_band_eV": 1.22}], "formation_energy_with_fermi_level_at_valence_band_top_eV": {"0": 1.18, "-1": 1.45}, "formation_energy_with_fermi_level_in_mid_gap_eV": 0.7, "growth_for_these_energies": {"favours_the_defect": "most", "chemical_potentials_from_elements_at_0_K_eV": {"Mn": -0.54, "Ga": -0.48}, "in_equilibrium_with": ["solid GaAs from the Materials Project", "solid MnP from the Materials Project"]}, "unpaired_electrons": {"0": 4, "-1": 5}}, "structure": {"cell": {"a": 11.278}, "sites": [["Ga", "16e", 0.1251, 0.1251, 0.1251], ["Ga", "16e", 0.6227, 0.6227, 0.6227], ["As", "4a", 0, 0, 0], ["As", "24g", -0.0001, 0.25, 0.25], ["P", "4b", 0.5, 0.5, 0.5]], "relaxed_in": "r²SCAN", "starting_structure": "an ordered model of a disordered alloy, made by putting other elements into a structure from the Materials Project or the Crystallography Open Database and relaxing it with the learned potential PET-OMat"}, "ground_state": {"method": "r²SCAN", "program": "our DFT code", "energy_above_hull_meV_per_atom": 3, "magnetic_order": "none"}, "notes_on_the_results": {"notes": ["Charges from +4 to −2 were calculated, in a supercell of 64 atoms whose images lie 11.3 Å apart. There, at one mean-value k-point, away from Γ, VASP relaxed 35 defect structures with PBEsol, and then, with r²SCAN, the best at each charge that the defect held. A relaxation stops, often at its first step in the second functional, once it is predicted to gain under 4 meV more in the first or 8 meV in the second, and that gain is counted. One that runs out of steps may have up to 50 meV left. The size correction (after Kumagai and Oba) uses a static permittivity of 13.2. Of two sites it is on the one that is lowest at a charge of +4, by 0.11 eV in PBEsol. Its other charges were started only there, and on another site its levels may differ.", "Aligned by the mean electrostatic potential, HSE06's valence-band top lies 0.17 eV below r²SCAN's, and its conduction-band bottom 0.24 eV above r²SCAN's, whose gap is 1.08 eV with the supercell's settings. Unless it is said below, a deep level stays put while those edges move, so its depth changes by that edge's shift.", "At a charge of 0 the hole has a wide orbital made of the band's own states, so that hole's energy is counted from the valence-band top, and moves with it from r²SCAN to HSE06.", "At a charge of 0, with four unpaired electrons and 89% of the atoms' spin on one Mn, it has 4 As at 2.46 Å, where Ga had 4 As at 2.44 Å. At a charge of −1, with five unpaired electrons and 94% of the atoms' spin on one Mn, it has 4 As at 2.47 Å, where Ga had 4 As at 2.44 Å.", "These energies put the crystal 3 meV per atom above its competing phases of other formulas, which is within the functional's error, so it is taken as level with them, which narrows the chemical potentials' range or fixes them.", "The following capture's numbers are only for information, and aren't settled, since a carrier has a wide orbital, which so small a cell confines. At a charge of 0 the defect can capture an electron from the conduction-band bottom, which frees 1.22 eV. The atoms then move, by 1.3 amu^½ Å in mass-weighted distance, and give 0.08 eV to phonons, so the emission peaks at 1.14 eV. They relax too little within the cell for the phonons' energy to be told from noise, but by a classical estimate the band is 0.15 eV wide at half its height at 300 K. As it came, that energy is 27 meV, for a Huang–Rhys factor of 3.0, which is only for information. The two states' parabolas cross 4.0 eV up, which is the classical barrier to capture without light. Any error in HSE06's gap passes into these energies.", "These further numbers aren't settled. A state at a charge of +1 isn't counted, since a carrier is too loosely held for this method to be trusted on its energy. If it is counted, then by r²SCAN's own states, at +4, +2, +1, 0, −1 and −2, (+1/0) lies 0.02 eV above the valence-band top. A carrier in a wide orbital is counted from its band edge there, and moves with it from r²SCAN to HSE06. The energy of so spread a hole depends on the cell. At its one k-point, the perfect crystal's highest filled level lies 0.21 eV below the valence-band top.", "With the Fermi level at the valence-band top, the formation energy is 4.62 eV at a charge of +4 and 4.89 eV at −2. By these runs those charges are never stable, and in a larger cell the defect may not keep them.", "Elemental Mn is taken as antiferromagnetic, body-centred cubic δ-Mn. That came out below α-Mn, the real form at room temperature, in the collinear magnetic orders that we calculated. With the Fermi level less than 0.04 eV below the conduction-band bottom its energy is below zero, so it would form until it had pushed the Fermi level back."]}, "run_times": {"this_property": ["Our DFT code, r²SCAN single point (16 atoms, 3×3×3 k-mesh): 8 s on 4 vCPUs (AMD EPYC).", "Our DFT code, HSE06 single point (16 atoms, 4×4×4 k-mesh): 50 s on 16 vCPUs (AMD EPYC).", "Our DFT code, r²SCAN single point with band energies (16 atoms, 4×4×4 k-mesh, bands at 4 k-points): 12 s on 4 vCPUs (AMD EPYC).", "Our DFT code, r²SCAN DFPT Γ-point phonons, permittivity and Born charges with their ground state (16 atoms, 4×4×4 k-mesh, 7×7×7 k-mesh for the density and further k-points of its own for the field's response): 97 s on 16 vCPUs (AMD EPYC).", "pydefect, finite-size charge corrections, 37 runs: 2 to 3 s each on 4 vCPUs, summing to 77 s.", "Its runs, timed or not, include those on the perfect crystal, and any on an element, but not those behind its hull of competing phases."]}}